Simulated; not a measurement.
{"material": "GdSi on ZnS(110)", "family": "semiconductors under one contact", "design": {"semiconductor": "ZnS", "face": "(110)", "contact": "GdSi"}, "name": "GdSi on ZnS(110)", "semiconductor": "ZnS", "semiconductor_face": "(110)", "contact": "GdSi", "contact_structure": "FeB type", "contact_space_group": "Pnma", "spin": "none, so any magnetic order is left out", "terminating_element": null, "segregated_element": null, "method": "Periodic cells of alternating semiconductor and contact, each with two interfaces and its own orientation of the contact, which takes the strain. The learned potential PET-MAD chose each cell's endings and arrangement. Our DFT code then relaxed all but the semiconductor's middle in r²SCAN (PAW, 480 eV). A barrier joins r²SCAN's Fermi level to the bulk's HSE06 band edges through the electrostatic potential in that middle, with spin–orbit coupling in the valence edge. It and the interface energy are means of the cell's two interfaces. The interface energy is against the bulk semiconductor and the strained contact, whose strain energy is the learned potential's, at the chemical potentials given, which are in the middle of any range that is left free, and against the pure element for any added atoms. That with no reservoir has each cell at the potentials that favour it least, of those that the two crystals allow. A relaxation has settled once its forces are under 0.12 eV/Å and the next step promises under 0.03 eV, or once they are under 0.35 eV/Å and two steps have gained under 0.03 eV.", "check_against_measurements": {"summary": "The calculated electron barriers were compared with 84 published values, for cleanly laid metals and a few silicides on 16 semiconductors, and their difference between two semiconductors under one contact was 0.42 eV off (root mean square), or 0.38 eV without two partly finished cases. Diamond, SiC, GaN and ZnO were then set aside, as their barriers had been 0.6 to 1.2 eV off in separate checks of changing the contact, and on the other eleven it was 0.30 eV off, against 0.58 eV for predicting none, with barriers that were 0.16 eV too low on average, and nearly 0.4 eV on ZnS, ZnTe and CdTe. The difference between two contacts on one III–V crystal was worse than predicting none, and so was that between two nitrides or other such compounds on Si or Ge. On Ge, counting a later comparison, six of the seven contacts that were calculated under 0.35 eV measure 0.49 to 0.60. The ordered alloys, InAs, GaSb, AlSb, AlP, BP, BAs, BeTe, CdSe, the polar faces of CdS, compound contacts on any of these but Si and Ge, hole barriers, interface energies and the effect of changing the face are unchecked.", "properties": {"electron barrier": {"bar": "missed, with an error in a change of 0.42 eV, against a bar of 0.40 and 1.50 for predicting no change, once two partly finished cases are counted", "least_change_taken_as_resolved": "0.45 eV"}}, "failed": {"a barrier's change between two contacts on one III–V crystal": "an error in a change of 0.22 eV, against a bar of 0.40 and 0.17 for predicting no change", "a barrier's change between two nitrides or other such compounds on Si or Ge": "an error in a change of 0.36 eV, against a bar of 0.40 and 0.26 for predicting no change"}}, "known_limit": "Where our DFT code holds a lanthanide's 4f shell in the core, it uses pslibrary's PAW files with an added f projector. That projector was set by agreement with VASP, so a repeat in VASP isn't wholly independent.", "notes": ["the 4f electrons of Gd are held in the core, as for a trivalent atom", "every interface is clean and at 0 K; the search lets the outer 3 to 4 Å of each crystal mix, which for a reactive metal can take up most or all of the contact, as that may be only 11 Å thick", "the search is short and can miss the lowest arrangement, and the barriers have no image lowering or band bending", "the k-mesh is shifted to leave out the zone's centre, so states at a band's very edge aren't sampled; a negative barrier means that the Fermi level lies in the band, and its size is rough", "VASP supplied the band edges' small steps from the k-mesh to the true extrema, and the spin–orbit shift", "the learned potential was given Y in place of Gd"], "caution": "Some of these results are doubtful; see the notes after them.", "electron_barrier_eV": 2.14, "hole_barrier_eV": 1.22, "hse06_band_gap_eV": 3.36, "interface_energy_J_per_m2": -1.88, "interface_energy_with_no_reservoir_J_per_m2": 0.15, "values_are": "means over the cells", "cells_without_a_result": 0, "barrier_standard_error_eV": 0.17, "barrier_standard_error_is": "from the difference between a cell's two interfaces", "chemical_potentials_against_the_elements_eV": {"Zn": -0.98, "S": -0.98, "Gd": -0.91, "Si": -0.91}, "cells": [{"contact_face": "(100)", "contact_strains_percent": [-1.3, -6.4], "area_angstrom2": 41.1, "formula": "Gd17S31Si12Zn25", "electron_barrier_eV": 2.14, "hole_barrier_eV": 1.22, "interface_energy_J_per_m2": -1.88, "rough_electron_barriers_at_the_semiconductors_upper_and_lower_faces_from_the_field_in_its_middle_eV": [2.31, 1.97], "k_mesh": [4, 4, 1], "largest_force_eV_per_angstrom": 0.116, "relaxation_settled": true, "thickest_mixed_layer_angstrom": 2.2, "contact_atoms": 29, "contact_atoms_over_3.6_angstrom_from_the_semiconductors": 20, "structure_from_the_learned_potential": {"lattice_angstrom": [[3.81, 5.388, 0.0], [-3.81, 5.388, 0.0], [-0.001, -2.988, 42.43]], "species": ["Si", "Si", "Si", "Si", "Gd", "Gd", "Gd", "Gd", "S", "S", "S", "Gd", "Zn", "Zn", "S", "S", "S", "S", "Zn", "Zn", "Zn", "Zn", "S", "S", "S", "S", "Zn", "Zn", "S", "S", "Zn", "Zn", "S", "S", "Zn", "Zn", "S", "S", "Zn", "Zn", "S", "S", "Zn", "Zn", "S", "S", "Zn", "Zn", "S", "S", "Zn", "Zn", "S", "S", "Zn", "Zn", "S", "Zn", "Zn", "S", "Zn", "S", "S", "S", "Gd", "S", "Gd", "Gd", "Gd", "Si", "Si", "Si", "Si", "Gd", "Gd", "Gd", "Gd", "Si", "Si", "Si", "Si", "Gd", "Gd", "Gd", "Gd"], "cartesian_positions_angstrom": [[0.011, 7.38, -18.25], [-0.013, 1.992, -18.25], [1.904, 6.015, -17.491], [-1.906, 6.005, -17.492], [1.904, 3.378, -16.634], [-1.906, 3.383, -16.562], [-0.014, 0.731, -15.106], [0.01, 6.12, -15.107], [-0.048, 8.812, -14.697], [0.045, 3.425, -14.696], [1.904, 6.189, -13.192], [1.907, 3.408, -12.575], [-1.9, 5.488, -12.603], [1.903, 7.784, -11.377], [-0.287, 4.093, -11.36], [0.291, 9.486, -11.362], [-1.903, 6.929, -9.742], [1.906, 6.586, -9.437], [-0.139, 5.436, -9.445], [-3.667, 5.438, -9.444], [-1.905, 8.121, -7.726], [1.905, 8.046, -7.605], [-0.034, 4.04, -7.6], [0.034, 9.429, -7.6], [-1.904, 6.776, -5.767], [1.905, 6.716, -5.694], [-3.789, 5.397, -5.704], [-0.02, 5.396, -5.704], [0.0, 9.429, -3.81], [0.0, 4.041, -3.81], [1.905, 2.694, -3.81], [1.905, 8.082, -3.81], [-1.905, 6.735, -1.905], [1.905, 6.735, -1.905], [0.0, 0.0, -1.905], [0.0, 5.388, -1.905], [0.0, 9.429, 0.0], [0.0, 4.041, 0.0], [-1.905, 8.082, 0.0], [-1.905, 2.694, 0.0], [-1.905, 6.735, 1.905], [1.905, 6.735, 1.905], [-3.81, 5.388, 1.905], [0.0, 5.388, 1.905], [0.0, 9.429, 3.81], [0.0, 4.041, 3.81], [1.905, 2.694, 3.81], [-1.905, 2.694, 3.81], [-1.906, 6.746, 5.721], [1.904, 6.712, 5.684], [-3.794, 5.378, 5.731], [-0.017, 5.378, 5.731], [-0.006, 4.037, 7.644], [0.002, 9.425, 7.644], [1.904, 8.094, 7.542], [-1.906, 8.039, 7.691], [1.904, 6.634, 9.39], [-0.143, 5.465, 9.498], [-3.67, 5.462, 9.498], [-1.908, 6.868, 9.643], [1.906, 8.094, 11.049], [-0.119, 4.164, 11.549], [0.118, 9.549, 11.55], [1.903, 6.946, 13.205], [1.904, 4.223, 13.25], [-1.908, 6.95, 13.244], [-1.906, 4.327, 13.596], [-0.002, 1.64, 15.086], [-0.0, 7.028, 15.086], [0.036, 4.388, 15.973], [-0.035, 9.776, 15.975], [-1.906, 3.049, 16.746], [1.904, 3.025, 16.782], [1.904, 5.778, 17.917], [-1.906, 5.767, 17.899], [-0.003, 3.081, 19.005], [-0.001, 8.469, 19.005], [0.002, 0.317, 20.167], [-0.004, 5.705, 20.168], [1.904, 7.106, 20.769], [-1.907, 7.105, 20.771], [1.903, 4.344, 21.935], [-1.907, 4.347, 21.947], [-0.008, 1.656, 23.036], [0.004, 7.044, 23.036]]}, "structure_relaxed_in_r2scan": {"lattice_angstrom": [[3.81, 5.388, 0.0], [-3.81, 5.388, 0.0], [-0.0, -2.962, 42.573]], "species": ["Si", "Si", "Si", "Si", "Gd", "Gd", "Gd", "Gd", "S", "S", "S", "Gd", "Zn", "Zn", "S", "S", "S", "S", "Zn", "Zn", "Zn", "Zn", "S", "S", "S", "S", "Zn", "Zn", "S", "S", "Zn", "Zn", "S", "S", "Zn", "Zn", "S", "S", "Zn", "Zn", "S", "S", "Zn", "Zn", "S", "S", "Zn", "Zn", "S", "S", "Zn", "Zn", "S", "S", "Zn", "Zn", "S", "Zn", "Zn", "S", "Zn", "S", "S", "S", "Gd", "S", "Gd", "Gd", "Gd", "Si", "Si", "Si", "Si", "Gd", "Gd", "Gd", "Gd", "Si", "Si", "Si", "Si", "Gd", "Gd", "Gd", "Gd"], "cartesian_positions_angstrom": [[0.012, 7.351, -18.223], [-0.014, 1.963, -18.222], [1.904, 5.988, -17.556], [-1.905, 5.981, -17.575], [1.904, 3.379, -16.621], [-1.906, 3.389, -16.536], [-0.031, 0.744, -15.137], [0.03, 6.132, -15.137], [-0.062, 8.803, -14.626], [0.061, 3.414, -14.625], [1.904, 6.16, -13.14], [1.905, 3.288, -12.441], [-1.904, 5.395, -12.626], [1.904, 7.766, -11.364], [-0.312, 4.112, -11.335], [0.312, 9.5, -11.337], [-1.904, 6.967, -9.76], [1.905, 6.594, -9.412], [-0.142, 5.457, -9.438], [-3.667, 5.457, -9.438], [-1.905, 8.149, -7.722], [1.905, 8.056, -7.587], [-0.041, 4.056, -7.597], [0.041, 9.444, -7.598], [-1.905, 6.787, -5.778], [1.905, 6.716, -5.692], [-3.786, 5.402, -5.694], [-0.023, 5.402, -5.694], [0.0, 9.429, -3.81], [0.0, 4.041, -3.81], [1.905, 2.694, -3.81], [1.905, 8.082, -3.81], [-1.905, 6.735, -1.905], [1.905, 6.735, -1.905], [0.0, 0.0, -1.905], [0.0, 5.388, -1.905], [0.0, 9.429, 0.0], [0.0, 4.041, 0.0], [-1.905, 8.082, 0.0], [-1.905, 2.694, 0.0], [-1.905, 6.735, 1.905], [1.905, 6.735, 1.905], [-3.81, 5.388, 1.905], [0.0, 5.388, 1.905], [0.0, 9.429, 3.81], [0.0, 4.041, 3.81], [1.905, 2.694, 3.81], [-1.905, 2.694, 3.81], [-1.905, 6.75, 5.717], [1.905, 6.71, 5.676], [-3.792, 5.383, 5.719], [-0.018, 5.383, 5.719], [-0.008, 4.036, 7.621], [0.008, 9.424, 7.621], [1.905, 8.095, 7.521], [-1.905, 8.048, 7.673], [1.904, 6.624, 9.36], [-0.148, 5.468, 9.458], [-3.662, 5.467, 9.458], [-1.906, 6.876, 9.621], [1.905, 8.073, 11.022], [-0.136, 4.161, 11.488], [0.136, 9.549, 11.487], [1.905, 6.931, 13.149], [1.905, 4.197, 13.153], [-1.905, 6.928, 13.182], [-1.905, 4.301, 13.622], [0.006, 1.628, 15.083], [-0.007, 7.016, 15.083], [0.026, 4.39, 16.066], [-0.027, 9.778, 16.065], [-1.906, 3.048, 16.723], [1.904, 3.021, 16.762], [1.904, 5.806, 17.962], [-1.906, 5.794, 17.953], [0.0, 3.104, 19.034], [-0.002, 8.492, 19.034], [0.001, 0.33, 20.252], [-0.002, 5.718, 20.252], [1.904, 7.116, 20.814], [-1.906, 7.116, 20.816], [1.904, 4.342, 22.02], [-1.906, 4.342, 22.027], [-0.002, 1.65, 23.115], [0.0, 7.038, 23.115]]}}], "notes_on_the_results": {"notes": ["in cell 1 the two interfaces together are rich in the semiconductor's anions, as the search could choose among a face's endings and add atoms; a real contact with fewer to draw on could have another barrier", "in its cell the two crystals have mixed, so the interface isn't abrupt: the barrier there is that of the mixed layer found, and not of the contact's own crystal and face, and the interface energy includes the heat of that reaction, as far as this thin cell and short search let it go", "the search could add or remove atoms at the chemical potentials given, as if from a reservoir, and the interface energy includes what that gained; had the two crystals been their only source, with pure elements left over, the same cells would give 0.15 J/m², or less if those elements reacted in turn", "the calculated gap is 0.2 to 0.4 eV narrower than the measured one"]}, "run_times": ["structure search with the learned potential PET-MAD, 4 runs (83 to 168 atoms): 345 to 497 s each on 16 vCPUs (Intel Xeon).", "r²SCAN relaxation in our DFT code (85 atoms): 98 s on 16 vCPUs (AMD EPYC).", "r²SCAN single point in our DFT code (85 atoms): 215 s on 16 vCPUs (AMD EPYC)."]}